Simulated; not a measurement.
{"formula": "Ge", "space_group": "Fd-3m", "property": "relaxed structure and ground state", "method": {"name": "RPBE", "program": "dft", "in_general": "The crystal is relaxed with density functional theory in a plane-wave PAW code, using RPBE, a GGA functional, with spin. DFT starts from a learned potential's guess (PET-MAD or PET-OMat) where that lies near the starting structure, and from the starting structure too where the guess goes far. A few collinear magnetic orders are tried wherever a moment survives, and the relaxation keeps the starting symmetry unless such an order lowers it. All this is at 0 K, for perfectly ordered crystals, without zero-point energy, spin–orbit coupling, a Hubbard U or long-range dispersion forces."}, "values": {"volume_Å3_per_atom": 24.6, "density_g_per_cm3": 4.9, "formation_energy_eV_per_atom": 0.0, "band_gap_eV": 0.0, "magnetic_order": "none"}, "structure": {"origin_choice": 2, "cell": {"a": 5.816}, "sites": [["Ge", "8a", 0.125, 0.125, 0.125]], "relaxed_in": "RPBE", "starting_structure": "a measured one from the Crystallography Open Database", "before_relaxation": {"space_group": "Fd-3m", "origin_choice": 2, "cell": {"a": 5.658}, "sites": [["Ge", "8a", 0.125, 0.125, 0.125]]}}, "measured": ["Measured at 298 K: a = 5.658 Å (Hom et al., Journal of Applied Crystallography, 1975; COD 9011999). The relaxed volume is 8.6% larger."], "notes_on_the_results": {"notes": ["Relaxed Ge: space group Fd-3m, 2 atoms in the primitive cell, 24.60 Å³ per atom, 4.90 g/cm³", "Neighbours: Ge has 4 Ge at 2.52 Å [tetrahedron].", "Formation energy: 0.000 eV per atom, from Ge (space group Fd-3m).", "Magnetism: no moments survive from a start with parallel spins.", "Band gap (RPBE): none, or under 0.05 eV, as the valence and conduction bands touch or nearly do. The density of states at the Fermi level, averaged over about 0.1 eV, is under 0.02 per eV per atom."]}, "run_times": {"this_calculation": ["RPBE single point (2 atoms, 6×6×6 k-mesh, spin-polarised): 1 s on 4 vCPUs (Intel Xeon).", "RPBE relaxation, 2 runs (2 atoms): 5 s (2,000 k-points, 5 steps) and 7 s (16×16×16 k-mesh, 3 steps) on 4 vCPUs (Intel Xeon).", "RPBE single point with band energies, 3 runs (2 atoms, 1,024 k-points): from 1 s (bands at 9 k-points) to 3 s (bands at 467 k-points) on 4 vCPUs (Intel Xeon), summing to 6 s.", "Together these used 76 vCPU-seconds."]}}